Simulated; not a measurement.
{"formula": "Sr2Al3Ge4", "space_group": "Cmce", "property": "electric field gradients and quadrupole couplings", "method": {"name": "r²SCAN", "program": "dft", "known_error": "In our tests on 74 crystals, 83 quadrupole couplings of various elements lay typically 10% from the measured ones, and within 25% four times in five, though small ones can be far off."}, "notes": ["The gradients are for atoms at rest. Vzz is the tensor's principal value of largest size. A coupling is the size of eQVzz/h, for the isotope's tabulated quadrupole moment Q (Stone, IAEA, INDC(NDS)-0833, 2021). A site's number counts its element's sites in the structure's order."], "caution": "Some of these results are doubtful; see the notes after them.", "structure": {"cell": {"a": 6.105, "b": 15.644, "c": 8.001}, "sites": [["Sr", "8f", 0, 0.1119, 0.4132], ["Al", "4a", 0, 0, 0], ["Al", "8e", 0.25, 0.2841, 0.25], ["Ge", "8e", 0.25, 0.4464, 0.25], ["Ge", "8f", 0, 0.1894, 0.048]], "relaxed_in": "r²SCAN", "starting_structure": "a calculated one from the Alexandria database"}, "values": {"sites": {"Sr": {"Vzz_1e21_V_per_m2": -1.27, "asymmetry": 0.55, "isotope": "87Sr", "quadrupole_coupling_size_MHz": 9.37, "highest_NQR_line_MHz": 1.52}, "Al1": {"Vzz_1e21_V_per_m2": 2.43, "asymmetry": 0.29, "Vzz_axis": "at 88° to its shortest bond (to Ge)", "isotope": "27Al", "quadrupole_coupling_size_MHz": 8.6, "highest_NQR_line_MHz": 2.54}, "Al2": {"Vzz_1e21_V_per_m2": -2.14, "asymmetry": 0.84, "Vzz_axis": "along b (towards a neighbouring Ge)", "isotope": "27Al", "quadrupole_coupling_size_MHz": 7.6, "highest_NQR_line_MHz": 2.06}, "Ge1": {"Vzz_1e21_V_per_m2": 12.6, "asymmetry": 0.05, "isotope": "73Ge", "quadrupole_coupling_size_MHz": 59.8, "highest_NQR_line_MHz": 9.96}, "Ge2": {"Vzz_1e21_V_per_m2": -5.32, "asymmetry": 0.59, "isotope": "73Ge", "quadrupole_coupling_size_MHz": 25.2, "highest_NQR_line_MHz": 4.08}}}, "ground_state": {"method": "r²SCAN", "program": "dft", "energy_above_hull_meV_per_atom": 137, "magnetic_order": "none"}, "notes_on_the_results": {"notes": ["By Löwdin's projections, Al1's p orbital along the axis of Vzz holds 0.57 electrons, and the two across it 0.66 each on average; Al2's p orbital along the axis of Vzz holds 0.71 electrons, and the two across it 0.61 each on average. These counts move charge from anions to cations, so they compare only between sites with like neighbours, and to about 0.03 electron. In our tests an imbalance of under 0.2 electron followed the gradient poorly.", "At Sr, Ge1 and Ge2, a coarser mesh of k-points may change the gradient by up to a quarter, or by 0.04 × 10²¹ V/m² where it is small.", "Where the asymmetry is near 1, Vzz's sign and axis say little."]}, "run_times": {"this_property": ["r²SCAN single point with electric field gradients, 2 runs (18 atoms): 8 s (240 k-points) and 29 s (480 k-points) on 16 vCPUs.", "r²SCAN single point (18 atoms, 240 k-points): 18 s on 16 vCPUs (Intel Xeon).", "Together these used 15 vCPU-minutes."]}}